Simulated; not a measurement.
{"formula": "KCrTeO6", "space_group": "P312", "property": "refractive index and optical absorption", "method": {"name": "r²SCAN by independent particles, moved to HSE06's gap, without excitons, local fields, phonons or spin–orbit coupling", "program": "dft", "known_error": "We have no test on magnets, and in our tests on 54 other crystals with direct gaps over 1.2 eV, it missed the refractive index measured below the gap by 3% on average."}, "notes": ["The onsets share the error of HSE06's gap. In our tests on 44 magnetic insulators of 3d metals, HSE06 missed the measured gap, mostly an edge of absorption, by 0.7 eV on average, and was usually too wide.", "The remaining notes are on the crystal's structure and ground state.", "r²SCAN can choose the wrong magnetic order, or give one to a crystal that really has none."], "caution": "Some of these results are doubtful; see the notes after them.", "values": {"refractive_index_at_long_wavelengths": 2.01, "electronic_permittivity": 4.05, "refractive_index_at_589_nm": 2.13, "refractive_index_at_589_nm_by_polarisation": {"across c": 2.21, "along c": 1.97}, "birefringence_at_long_wavelengths": 0.18, "birefringence_at_589_nm": 0.257, "abbe_number": null, "onset_of_direct_absorption_at_1_per_μm_eV": 2.61, "onset_above_band_gap_eV": 0.06, "onset_of_direct_absorption_at_10_per_μm_eV": 2.73, "direct_absorption_at_589_nm_per_μm": 0, "efficiency_of_an_ideal_solar_cell_0.5_μm_thick_by_direct_absorption_percent": 6.8}, "structure": {"cell": {"a": 5.095, "c": 5.933}, "sites": [["K", "1a", 0, 0, 0], ["Cr", "1d", "1/3", "2/3", 0.5], ["Te", "1f", "2/3", "1/3", 0.5], ["O", "6l", 0.0099, 0.4052, 0.6831]], "relaxed_in": "r²SCAN", "starting_structure": "a calculated one from the Alexandria database"}, "ground_state": {"method": "r²SCAN", "program": "dft", "energy_above_hull_meV_per_atom": 89, "magnetic_order": "antiferromagnetic"}, "notes_on_the_results": {"notes": ["Every transition is moved up by 1.69 eV, which makes the least direct gap 2.61 eV, as in HSE06. The band gap in HSE06 is 2.55 eV, and without phonons nothing is absorbed between the two.", "The transition across r²SCAN's least direct gap is forbidden or nearly so: its Kane energy 2|p|²/m is under 0.01 eV. No transition at that point up to 3.0 eV higher has a mean Kane energy of 1 eV.", "Some polarisation reaches 1 per μm at 2.61 eV, but from 3.01 to 3.44 eV none does, and only at 3.55 eV do they all. By axis, it is first reached at 2.61 eV across c and 3.55 eV along c. In between, the strongest absorption falls back to 0.00 per μm, at 3.18 eV.", "Up to 10 eV, the mean ε₂, smoothed by 0.1 eV, has 6 peaks, of which the lowest in energy and the most prominent are 1.1 at 2.8 eV, 3.5 at 3.8 eV, 3.4 at 5.2 eV and 4.2 at 7.3 eV.", "The mean index rises by 0.1918 from 656 to 486 nm, for an Abbe number of 5.9, which doesn't count, since the crystal absorbs at or near those wavelengths.", "Sunlight (AM1.5G) offers 5.7 mA/cm² above the band gap of 2.55 eV, of which a film 500 nm thick on a mirror, with no reflection at its front, absorbs 3.3 by direct transitions. With only the radiative loss of a perfect absorber with that gap, a film's efficiency would be 6.8%. That is as uncertain as the absorption near the edge.", "The shift exceeds the gap that it corrects, so the strength of the absorption near the edge is uncertain. Where that absorption is strong, the index is uncertain too, even at long wavelengths. In a magnet one shift for all transitions is crude, and those within an ion's own shell, which colour many such crystals, are missing. If p, d or f levels of Te form a band edge, spin–orbit coupling mixes them, which can brighten a weak or forbidden transition, though not one that parity forbids, and can shrink the spread between polarisations.", "The order of its spins splits polarisations that the given structure makes alike, so the spread of the onsets is unsure, and the birefringence may owe something to that order.", "A weaker band lies below the main absorption, and the onset at 1 per μm may be either's.", "The remaining notes are on the crystal's structure and ground state.", "Without a U, the gap in r²SCAN of a compound with moments on an open d shell can be several times too narrow."]}, "run_times": {"this_property": ["HSE06 single point with band energies (18 atoms, 32 k-points, bands at 1 k-point, spin-polarised): 36 s on 16 vCPUs (AMD EPYC).", "r²SCAN single point with independent-particle optics (18 atoms, 256 k-points, 142 bands, k·p interpolation between the k-points, spin-polarised): 2.3 min on 16 vCPUs (Intel Xeon).", "r²SCAN single point with independent-particle optics (18 atoms, 256 k-points, 1 k-point for the optics, 34 empty bands, spin-polarised): 37 s on 16 vCPUs (AMD EPYC).", "Together these used 56 vCPU-minutes."]}}